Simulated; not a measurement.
{"material": "amorphous Ti₀.₇Hf₀.₃O₁.₄₅N₀.₃₆ on InGaSb₂", "family": "amorphous insulators on silicon, germanium and other cubic channels", "design": {"channel": "InGaSb2", "host": "Ti", "guest": "Hf", "share": 0.3, "nitrogen": 0.2}, "what": "one periodic stack of amorphous Ti₀.₇Hf₀.₃O₁.₄₅N₀.₃₆ and InGaSb₂(001), with two interfaces", "formula": "Ga24Hf18In24Ti42N24O96Sb40", "method": "A stack is periodic, with two abrupt interfaces on InGaSb₂(001), and has no native oxide, interlayer, hydrogen or fixed charge. Both of the channel's faces end in Ga and In. The insulator has just enough extra anions to take the electrons of the faces' cut bonds. The channel is an unstrained, ordered cell of eight atoms, and not a random alloy. The insulator was melted and quenched between the faces by the learned potential PET-MAD, with every mass set to 25 u, under restraints that keep the channel whole, its back bonds free of anions, the anions apart and the film unpolarised. Then r²SCAN relaxed it for up to about eight steps at one k-point, with the channel's inner planes held, and lined up the two sides by the potentials at their atoms. The insulator's edges are medians over 6 cells of the glass alone, which PET-MAD quenched and r²SCAN relaxed. They are from PBE0 with 1/ε∞ of exact exchange, in one snapshot of PET-MAD's zero-point and 300 K vibrations. The channel's edges are HSE06's at r²SCAN's lattice, with the valence edge raised as spin–orbit coupling raises r²SCAN's. The code is our DFT code, but for the channel's lattice and spin–orbit shift and the glass's ε∞, which are VASP's.", "check_against_measurements": {"summary": "This method failed its check, against internal photoemission from one group on 12 channels and photoemission from seven groups on silicon. Between channels, a change in the insulator's conduction edge over the channel's valence edge was 0.68 eV off (root mean square), where 0.5 was allowed and predicting no change gives 0.70. A change of insulator was 0.69 eV off for electrons, against 0.64, and 0.87 for holes, against 0.92. Without silica, both were about twice as far off as predicting no change. Against internal photoemission, the conduction edges of insulators other than silica lay 0.5 eV too low on silicon, on average, and 0.5 eV too high on germanium. Barriers for holes were 0.7 eV too high on average, and Al₂O₃'s and HfO₂'s on silicon 0.9 to 2.3 eV too high. Nine of the alloy channels weren't compared, SiGe among them. The channel's gap, which the barrier for electrons subtracts, is unchecked, as are the density, the permittivity and the bonds.", "properties": {}}, "caveats": ["The potential feels no long-range field, and it sets where the ions near the interface end up, and so the interface's dipole. Melting eight pairs again in r²SCAN moved their mean barriers by up to 0.7 eV, and the standard errors leave that out.", "A stack has a gap if r²SCAN gives it over 0.3 eV at its one k-point. The others are averaged in, and the mean is unsound if they are the majority.", "By our own rule, a cell is partly crystallised if its cations' strongest Bragg peak is over half a perfect crystal's. Glassy ones have 0.15 to 0.4 of it, and some lie between.", "The hybrid's gaps of these glasses can miss those of real films by about 2 eV either way. Silica's is 9.9 eV against a measured 8.9 (Afanas'ev and Stesmans, 2000)."], "caution": "Some of these results are doubtful; see the notes after them.", "this_stack": {"electron_barrier_ev": 1.19, "hole_barrier_ev": 2.414, "r2scan_gap_at_one_k_point_ev": 0.977}, "mean_of_all_stacks": {"electron_barrier_ev": 1.281, "hole_barrier_ev": 2.321, "percent_with_a_gap": 100.0}, "partly_crystallised": false, "strongest_bragg_peak_of_the_cations": 0.165, "mean_atom_of_the_channel_faces": {"bonds_to_insulator_anions": 2.062, "bonds_to_insulator_cations": 0.25, "bonds_along_the_face": 0.0, "share_with_under_four_bonds": 0.0}, "largest_force_left_ev_angstrom": 0.135, "quench_ps": 14.1, "structure_from_learned_potential": {"lattice_angstrom": [[12.697, 0.0, 0.0], [0.0, 12.697, 0.0], [0.0, 0.0, 32.311]], "sites_fractional": [["Ga", 0.9915, 0.022, 0.4906], ["In", 0.1758, 0.2238, 0.5053], ["Ga", 0.9502, 0.5008, 0.4829], ["In", 0.2491, 0.7521, 0.4697], ["Ga", 0.4842, 0.0146, 0.4867], ["In", 0.6948, 0.2075, 0.5047], ["Ga", 0.5264, 0.5304, 0.4868], ["In", 0.7381, 0.7422, 0.4996], ["Sb", 0.1013, 0.3784, 0.4471], ["Sb", 0.3582, 0.1453, 0.447], ["Sb", 0.1016, 0.8894, 0.4391], ["Sb", 0.394, 0.6206, 0.4335], ["Sb", 0.6138, 0.3666, 0.4472], ["Sb", 0.8624, 0.1354, 0.4446], ["Sb", 0.607, 0.8718, 0.4451], ["Sb", 0.8665, 0.6447, 0.4375], ["Ga", 0.9925, 0.2485, 0.3955], ["In", 0.2511, 0.0039, 0.3936], ["Ga", 0.0005, 0.7548, 0.3912], ["In", 0.2441, 0.4918, 0.3943], ["Ga", 0.4924, 0.2513, 0.3952], ["In", 0.7441, 0.9954, 0.3956], ["Ga", 0.5073, 0.7529, 0.3907], ["In", 0.7446, 0.4943, 0.3941], ["Sb", 0.1164, 0.125, 0.3438], ["Sb", 0.3836, 0.375, 0.3438], ["Sb", 0.1164, 0.625, 0.3438], ["Sb", 0.3836, 0.875, 0.3438], ["Sb", 0.6164, 0.125, 0.3438], ["Sb", 0.8836, 0.375, 0.3438], ["Sb", 0.6164, 0.625, 0.3438], ["Sb", 0.8836, 0.875, 0.3438], ["Ga", 0.0, 0.0, 0.2947], ["In", 0.25, 0.25, 0.2947], ["Ga", 0.0, 0.5, 0.2947], ["In", 0.25, 0.75, 0.2947], ["Ga", 0.5, 0.0, 0.2947], ["In", 0.75, 0.25, 0.2947], ["Ga", 0.5, 0.5, 0.2947], ["In", 0.75, 0.75, 0.2947], ["Sb", 0.1164, 0.375, 0.2456], ["Sb", 0.3836, 0.125, 0.2456], ["Sb", 0.1164, 0.875, 0.2456], ["Sb", 0.3836, 0.625, 0.2456], ["Sb", 0.6164, 0.375, 0.2456], ["Sb", 0.8836, 0.125, 0.2456], ["Sb", 0.6164, 0.875, 0.2456], ["Sb", 0.8836, 0.625, 0.2456], ["Ga", 0.0, 0.25, 0.1965], ["In", 0.25, 0.0, 0.1965], ["Ga", 0.0, 0.75, 0.1965], ["In", 0.25, 0.5, 0.1965], ["Ga", 0.5, 0.25, 0.1965], ["In", 0.75, 0.0, 0.1965], ["Ga", 0.5, 0.75, 0.1965], ["In", 0.75, 0.5, 0.1965], ["Sb", 0.1164, 0.125, 0.1474], ["Sb", 0.3836, 0.375, 0.1474], ["Sb", 0.1164, 0.625, 0.1474], ["Sb", 0.3836, 0.875, 0.1474], ["Sb", 0.6164, 0.125, 0.1474], ["Sb", 0.8836, 0.375, 0.1474], ["Sb", 0.6164, 0.625, 0.1474], ["Sb", 0.8836, 0.875, 0.1474], ["Ga", 0.9923, 0.0046, 0.1005], ["In", 0.2505, 0.2521, 0.0992], ["Ga", 0.0003, 0.5025, 0.0965], ["In", 0.2543, 0.7448, 0.0972], ["Ga", 0.509, 0.9925, 0.0971], ["In", 0.748, 0.2513, 0.0975], ["Ga", 0.5019, 0.4987, 0.0982], ["In", 0.7608, 0.7416, 0.0962], ["Sb", 0.1334, 0.3904, 0.0501], ["Sb", 0.391, 0.1291, 0.0523], ["Sb", 0.1088, 0.8761, 0.0559], ["Sb", 0.3976, 0.6268, 0.0473], ["Sb", 0.6268, 0.3873, 0.0477], ["Sb", 0.8759, 0.1186, 0.0497], ["Sb", 0.6354, 0.8731, 0.0473], ["Sb", 0.8996, 0.6305, 0.0419], ["Ga", 0.0201, 0.2399, 0.0157], ["In", 0.2284, 0.021, 0.0139], ["Ga", 0.9993, 0.7957, 0.9933], ["In", 0.285, 0.4957, 0.9938], ["Ga", 0.4823, 0.2775, 0.0066], ["In", 0.7793, 0.9746, 0.9911], ["Ga", 0.5512, 0.7199, 0.0005], ["In", 0.7475, 0.5263, 0.9928], ["N", 0.072, 0.8627, 0.8683], ["O", 0.9868, 0.5548, 0.5359], ["O", 0.901, 0.8431, 0.7116], ["O", 0.8612, 0.1432, 0.8131], ["O", 0.0523, 0.2622, 0.7845], ["Ti", 0.6472, 0.8462, 0.7783], ["O", 0.1897, 0.2598, 0.9235], ["N", 0.3043, 0.8587, 0.8901], ["Ti", 0.3657, 0.2839, 0.7546], ["O", 0.8047, 0.5224, 0.5823], ["O", 0.2194, 0.5941, 0.739], ["O", 0.8972, 0.2906, 0.5669], ["O", 0.7217, 0.8025, 0.6589], ["N", 0.7742, 0.0063, 0.6695], ["O", 0.4012, 0.374, 0.7081], ["O", 0.537, 0.2543, 0.9525], ["Hf", 0.7413, 0.4306, 0.875], ["O", 0.6983, 0.906, 0.5712], ["Ti", 0.465, 0.8162, 0.7205], ["O", 0.5705, 0.9845, 0.623], ["O", 0.3988, 0.9558, 0.7382], ["O", 0.5368, 0.9346, 0.8954], ["Hf", 0.63, 0.8213, 0.8719], ["O", 0.3988, 0.5749, 0.6958], ["Ti", 0.1355, 0.4004, 0.7992], ["Ti", 0.0465, 0.0115, 0.8689], ["O", 0.0323, 0.4054, 0.6966], ["O", 0.0169, 0.4631, 0.7855], ["O", 0.8356, 0.4206, 0.4987], ["Hf", 0.9262, 0.8286, 0.9071], ["O", 0.7762, 0.789, 0.8887], ["N", 0.2283, 0.4605, 0.6567], ["Ti", 0.1302, 0.5813, 0.5451], ["Hf", 0.2098, 0.396, 0.894], ["O", 0.0182, 0.5195, 0.6205], ["O", 0.684, 0.9396, 0.8322], ["O", 0.0848, 0.6476, 0.8388], ["Ti", 0.8633, 0.4838, 0.7762], ["O", 0.3857, 0.0106, 0.8345], ["Ti", 0.5207, 0.6667, 0.8159], ["O", 0.9083, 0.9345, 0.5217], ["Ti", 0.5242, 0.0259, 0.843], ["O", 0.0856, 0.0951, 0.8253], ["Hf", 0.1373, 0.814, 0.6222], ["O", 0.6154, 0.3631, 0.7268], ["Ti", 0.6503, 0.6302, 0.7368], ["O", 0.5357, 0.692, 0.8787], ["O", 0.4608, 0.4741, 0.631], ["Ti", 0.7571, 0.888, 0.702], ["N", 0.7269, 0.2043, 0.6415], ["Ti", 0.8916, 0.0887, 0.6586], ["Hf", 0.7416, 0.3129, 0.6911], ["N", 0.0568, 0.7667, 0.7529], ["O", 0.9725, 0.8215, 0.6084], ["N", 0.8992, 0.7418, 0.8102], ["O", 0.2228, 0.4866, 0.8345], ["O", 0.9931, 0.1478, 0.8923], ["N", 0.4495, 0.0074, 0.5448], ["Ti", 0.5643, 0.1157, 0.9334], ["O", 0.2466, 0.8874, 0.5916], ["O", 0.3052, 0.7944, 0.7212], ["Ti", 0.4626, 0.3862, 0.9273], ["O", 0.4607, 0.5185, 0.5399], ["O", 0.2761, 0.1897, 0.7842], ["Ti", 0.1534, 0.1334, 0.7729], ["O", 0.4531, 0.0496, 0.957], ["Hf", 0.3462, 0.8574, 0.831], ["N", 0.8953, 0.8763, 0.9655], ["O", 0.2036, 0.5107, 0.9384], ["O", 0.2421, 0.3845, 0.7564], ["O", 0.1666, 0.9895, 0.7512], ["Ti", 0.519, 0.6604, 0.5628], ["O", 0.8518, 0.634, 0.6446], ["O", 0.605, 0.6402, 0.5136], ["O", 0.2387, 0.656, 0.8852], ["O", 0.3628, 0.3638, 0.8899], ["O", 0.3875, 0.3681, 0.9798], ["Ti", 0.2887, 0.4816, 0.7086], ["N", 0.1048, 0.6813, 0.5854], ["O", 0.8765, 0.329, 0.8743], ["Ti", 0.3817, 0.1607, 0.6642], ["O", 0.5595, 0.0788, 0.791], ["O", 0.2293, 0.7024, 0.6516], ["N", 0.2816, 0.0393, 0.67], ["O", 0.5535, 0.135, 0.8764], ["O", 0.833, 0.7422, 0.5544], ["Hf", 0.9903, 0.2838, 0.7264], ["O", 0.5126, 0.85, 0.8198], ["Ti", 0.6415, 0.0908, 0.6577], ["Hf", 0.0902, 0.624, 0.906], ["O", 0.0694, 0.6397, 0.681], ["Ti", 0.1568, 0.1357, 0.6684], ["Ti", 0.0264, 0.9157, 0.7299], ["O", 0.8996, 0.5884, 0.737], ["O", 0.6733, 0.7249, 0.8206], ["O", 0.0336, 0.4724, 0.9065], ["N", 0.9876, 0.2772, 0.9601], ["Ti", 0.1566, 0.5792, 0.6339], ["Ti", 0.2635, 0.9415, 0.7122], ["O", 0.6255, 0.0532, 0.5019], ["Ti", 0.936, 0.3786, 0.9251], ["N", 0.6053, 0.6521, 0.6073], ["N", 0.1183, 0.1826, 0.7196], ["O", 0.8113, 0.4418, 0.9384], ["O", 0.6004, 0.4285, 0.906], ["Hf", 0.8612, 0.9042, 0.576], ["O", 0.417, 0.1657, 0.7215], ["N", 0.59, 0.9094, 0.7273], ["Ti", 0.8096, 0.3979, 0.5523], ["O", 0.3948, 0.6385, 0.5983], ["Ti", 0.9053, 0.7318, 0.7526], ["O", 0.9716, 0.9484, 0.782], ["N", 0.0785, 0.7599, 0.9428], ["N", 0.6038, 0.5709, 0.686], ["Ti", 0.3709, 0.8875, 0.5595], ["N", 0.5126, 0.1899, 0.6368], ["Ti", 0.5931, 0.4059, 0.7849], ["O", 0.8165, 0.4444, 0.6742], ["Hf", 0.603, 0.8264, 0.622], ["Hf", 0.9309, 0.6503, 0.5888], ["Hf", 0.9533, 0.5303, 0.6779], ["O", 0.109, 0.3292, 0.8505], ["O", 0.3458, 0.3454, 0.5834], ["O", 0.0396, 0.1725, 0.6363], ["N", 0.487, 0.7797, 0.6652], ["Hf", 0.4087, 0.9076, 0.9367], ["O", 0.117, 0.1321, 0.9929], ["O", 0.84, 0.5185, 0.8319], ["O", 0.7646, 0.9325, 0.7621], ["N", 0.538, 0.7165, 0.7574], ["O", 0.1368, 0.865, 0.6855], ["O", 0.1355, 0.2822, 0.5712], ["O", 0.8757, 0.2107, 0.6952], ["O", 0.7106, 0.5199, 0.7657], ["O", 0.9923, 0.0181, 0.6884], ["O", 0.4691, 0.3249, 0.7875], ["O", 0.4727, 0.792, 0.9633], ["O", 0.8999, 0.9655, 0.8704], ["Ti", 0.6198, 0.2652, 0.6091], ["Hf", 0.7163, 0.5444, 0.6359], ["Ti", 0.0584, 0.7784, 0.8162], ["O", 0.4979, 0.8054, 0.5697], ["Ti", 0.5217, 0.0515, 0.7405], ["N", 0.0682, 0.1108, 0.525], ["O", 0.6759, 0.3615, 0.8248], ["Ti", 0.5945, 0.0188, 0.5612], ["O", 0.4484, 0.5288, 0.934], ["O", 0.646, 0.1494, 0.5681], ["Ti", 0.8209, 0.664, 0.8525], ["N", 0.2589, 0.2367, 0.6505], ["O", 0.6855, 0.0643, 0.952], ["O", 0.7417, 0.7436, 0.7412], ["O", 0.3344, 0.8359, 0.5123], ["O", 0.2626, 0.917, 0.9653], ["O", 0.3778, 0.6895, 0.8215], ["N", 0.6346, 0.6302, 0.9668], ["Ti", 0.0872, 0.1745, 0.9386], ["Ti", 0.4691, 0.636, 0.6518], ["O", 0.1845, 0.6225, 0.4987], ["O", 0.2119, 0.7864, 0.8099], ["O", 0.2221, 0.5031, 0.5795], ["O", 0.1266, 0.0188, 0.9171], ["O", 0.8492, 0.3557, 0.7524], ["Hf", 0.9736, 0.2285, 0.8403], ["Hf", 0.0029, 0.182, 0.5762], ["Ti", 0.5773, 0.5841, 0.9174], ["Ti", 0.2389, 0.6366, 0.8323], ["Ti", 0.3781, 0.487, 0.5851], ["Hf", 0.8366, 0.9925, 0.8126], ["O", 0.9043, 0.0543, 0.5989], ["O", 0.6217, 0.127, 0.7113], ["O", 0.5292, 0.5291, 0.8047], ["O", 0.7112, 0.5836, 0.8827], ["Ti", 0.5316, 0.4341, 0.6816], ["O", 0.9295, 0.6668, 0.8922], ["Ti", 0.1754, 0.7139, 0.7146], ["N", 0.6401, 0.3915, 0.6443], ["Ti", 0.1773, 0.8728, 0.9189], ["Ti", 0.2241, 0.3411, 0.6119], ["O", 0.6796, 0.3399, 0.5552]]}, "structure_after_r2scan": {"lattice_angstrom": [[12.697, 0.0, 0.0], [0.0, 12.697, 0.0], [0.0, 0.0, 32.311]], "sites_fractional": [["Ga", 0.9939, 0.0163, 0.4892], ["In", 0.1813, 0.2146, 0.5032], ["Ga", 0.9567, 0.4943, 0.4815], ["In", 0.2515, 0.7517, 0.4692], ["Ga", 0.4908, 0.0111, 0.4857], ["In", 0.6963, 0.2072, 0.5046], ["Ga", 0.5295, 0.5315, 0.4853], ["In", 0.7421, 0.7389, 0.4989], ["Sb", 0.1044, 0.3717, 0.4467], ["Sb", 0.3629, 0.1427, 0.448], ["Sb", 0.1038, 0.8861, 0.4387], ["Sb", 0.3953, 0.6213, 0.4328], ["Sb", 0.6145, 0.3651, 0.4475], ["Sb", 0.8635, 0.1355, 0.4457], ["Sb", 0.609, 0.8678, 0.4451], ["Sb", 0.8707, 0.6416, 0.4378], ["Ga", 0.992, 0.2472, 0.3948], ["In", 0.252, 0.0046, 0.3937], ["Ga", 0.0007, 0.7538, 0.3905], ["In", 0.244, 0.4909, 0.3945], ["Ga", 0.4936, 0.2522, 0.3946], ["In", 0.7453, 0.9962, 0.396], ["Ga", 0.5072, 0.7533, 0.3897], ["In", 0.7446, 0.4937, 0.3944], ["Sb", 0.1164, 0.125, 0.3438], ["Sb", 0.3836, 0.375, 0.3438], ["Sb", 0.1164, 0.625, 0.3438], ["Sb", 0.3836, 0.875, 0.3438], ["Sb", 0.6164, 0.125, 0.3438], ["Sb", 0.8836, 0.375, 0.3438], ["Sb", 0.6164, 0.625, 0.3438], ["Sb", 0.8836, 0.875, 0.3438], ["Ga", 0.0, 0.0, 0.2947], ["In", 0.25, 0.25, 0.2947], ["Ga", 0.0, 0.5, 0.2947], ["In", 0.25, 0.75, 0.2947], ["Ga", 0.5, 0.0, 0.2947], ["In", 0.75, 0.25, 0.2947], ["Ga", 0.5, 0.5, 0.2947], ["In", 0.75, 0.75, 0.2947], ["Sb", 0.1164, 0.375, 0.2456], ["Sb", 0.3836, 0.125, 0.2456], ["Sb", 0.1164, 0.875, 0.2456], ["Sb", 0.3836, 0.625, 0.2456], ["Sb", 0.6164, 0.375, 0.2456], ["Sb", 0.8836, 0.125, 0.2456], ["Sb", 0.6164, 0.875, 0.2456], ["Sb", 0.8836, 0.625, 0.2456], ["Ga", 0.0, 0.25, 0.1965], ["In", 0.25, 0.0, 0.1965], ["Ga", 0.0, 0.75, 0.1965], ["In", 0.25, 0.5, 0.1965], ["Ga", 0.5, 0.25, 0.1965], ["In", 0.75, 0.0, 0.1965], ["Ga", 0.5, 0.75, 0.1965], ["In", 0.75, 0.5, 0.1965], ["Sb", 0.1164, 0.125, 0.1474], ["Sb", 0.3836, 0.375, 0.1474], ["Sb", 0.1164, 0.625, 0.1474], ["Sb", 0.3836, 0.875, 0.1474], ["Sb", 0.6164, 0.125, 0.1474], ["Sb", 0.8836, 0.375, 0.1474], ["Sb", 0.6164, 0.625, 0.1474], ["Sb", 0.8836, 0.875, 0.1474], ["Ga", 0.997, 0.0002, 0.1007], ["In", 0.2549, 0.2476, 0.0989], ["Ga", 0.0037, 0.4998, 0.0962], ["In", 0.2576, 0.7415, 0.0974], ["Ga", 0.5114, 0.9902, 0.0972], ["In", 0.7511, 0.2482, 0.0976], ["Ga", 0.5041, 0.4968, 0.0982], ["In", 0.7617, 0.741, 0.0957], ["Sb", 0.1345, 0.3836, 0.0492], ["Sb", 0.3939, 0.1229, 0.0508], ["Sb", 0.112, 0.871, 0.055], ["Sb", 0.3982, 0.6223, 0.0466], ["Sb", 0.6293, 0.3839, 0.0477], ["Sb", 0.8797, 0.1136, 0.0499], ["Sb", 0.6352, 0.8703, 0.0458], ["Sb", 0.9036, 0.6285, 0.0411], ["Ga", 0.0234, 0.2321, 0.015], ["In", 0.2325, 0.0145, 0.0126], ["Ga", 0.004, 0.7911, 0.9923], ["In", 0.2876, 0.4859, 0.9943], ["Ga", 0.4874, 0.2718, 0.0069], ["In", 0.7858, 0.9705, 0.9919], ["Ga", 0.5508, 0.7136, 0.0002], ["In", 0.7501, 0.5209, 0.9933], ["N", 0.0798, 0.8584, 0.8665], ["O", 0.9921, 0.5484, 0.535], ["O", 0.9088, 0.8383, 0.7109], ["O", 0.869, 0.1378, 0.8118], ["O", 0.0586, 0.2582, 0.7828], ["Ti", 0.6547, 0.8388, 0.778], ["O", 0.1944, 0.2527, 0.9235], ["N", 0.3121, 0.8586, 0.8875], ["Ti", 0.3735, 0.2777, 0.7555], ["O", 0.811, 0.5167, 0.5808], ["O", 0.2285, 0.5851, 0.7327], ["O", 0.9043, 0.2849, 0.5658], ["O", 0.7253, 0.7965, 0.6595], ["N", 0.7805, 0.0008, 0.6693], ["O", 0.4029, 0.3483, 0.7027], ["O", 0.5441, 0.2488, 0.9533], ["Hf", 0.7469, 0.4258, 0.8754], ["O", 0.7024, 0.9007, 0.5724], ["Ti", 0.4702, 0.8045, 0.7212], ["O", 0.5732, 0.9805, 0.6237], ["O", 0.4035, 0.9436, 0.7415], ["O", 0.544, 0.9284, 0.8945], ["Hf", 0.6375, 0.8144, 0.872], ["O", 0.4174, 0.5471, 0.6952], ["Ti", 0.1443, 0.396, 0.7994], ["Ti", 0.0535, 0.0071, 0.8672], ["O", 0.0428, 0.4053, 0.6976], ["O", 0.0249, 0.4606, 0.7875], ["O", 0.8407, 0.4151, 0.4974], ["Hf", 0.9319, 0.8246, 0.9065], ["O", 0.7831, 0.7834, 0.889], ["N", 0.2358, 0.4552, 0.6536], ["Ti", 0.1356, 0.5758, 0.5433], ["Hf", 0.2157, 0.3885, 0.8941], ["O", 0.0256, 0.5143, 0.6195], ["O", 0.6924, 0.9322, 0.8324], ["O", 0.094, 0.6439, 0.8394], ["Ti", 0.8737, 0.4798, 0.7761], ["O", 0.3995, 0.0062, 0.8328], ["Ti", 0.5282, 0.6606, 0.8165], ["O", 0.9089, 0.9306, 0.5207], ["Ti", 0.5368, 0.0218, 0.8431], ["O", 0.0931, 0.0919, 0.8239], ["Hf", 0.141, 0.8095, 0.6216], ["O", 0.6218, 0.3572, 0.7254], ["Ti", 0.6579, 0.6236, 0.7355], ["O", 0.5425, 0.6853, 0.8787], ["O", 0.472, 0.4627, 0.6277], ["Ti", 0.7662, 0.8813, 0.702], ["N", 0.7328, 0.199, 0.6414], ["Ti", 0.8969, 0.084, 0.6578], ["Hf", 0.7497, 0.3108, 0.6901], ["N", 0.066, 0.762, 0.7519], ["O", 0.9787, 0.8165, 0.6068], ["N", 0.9078, 0.7342, 0.8093], ["O", 0.2286, 0.4825, 0.8356], ["O", 0.9997, 0.1434, 0.8905], ["N", 0.4543, 0.0002, 0.5437], ["Ti", 0.5714, 0.111, 0.9338], ["O", 0.2496, 0.8871, 0.5928], ["O", 0.3115, 0.7867, 0.7201], ["Ti", 0.4682, 0.38, 0.9275], ["O", 0.4655, 0.5163, 0.5383], ["O", 0.2816, 0.1878, 0.7856], ["Ti", 0.1608, 0.1306, 0.7716], ["O", 0.4608, 0.0433, 0.9572], ["Hf", 0.3561, 0.8536, 0.8287], ["N", 0.9005, 0.8729, 0.9646], ["O", 0.2098, 0.5023, 0.938], ["O", 0.2527, 0.3804, 0.7562], ["O", 0.174, 0.986, 0.7506], ["Ti", 0.5229, 0.6576, 0.5626], ["O", 0.8585, 0.6291, 0.6432], ["O", 0.6082, 0.6397, 0.5131], ["O", 0.2459, 0.6532, 0.8876], ["O", 0.3686, 0.3571, 0.8902], ["O", 0.3921, 0.361, 0.9797], ["Ti", 0.2947, 0.4681, 0.7058], ["N", 0.1117, 0.6762, 0.5837], ["O", 0.8837, 0.3245, 0.8737], ["Ti", 0.3909, 0.1725, 0.6677], ["O", 0.575, 0.0711, 0.7906], ["O", 0.2355, 0.698, 0.6504], ["N", 0.2963, 0.0421, 0.6728], ["O", 0.5621, 0.1308, 0.8767], ["O", 0.8371, 0.7371, 0.5536], ["Hf", 0.9996, 0.28, 0.7245], ["O", 0.5224, 0.8404, 0.8196], ["Ti", 0.6475, 0.0845, 0.657], ["Hf", 0.0947, 0.618, 0.9058], ["O", 0.0735, 0.6412, 0.6778], ["Ti", 0.1684, 0.132, 0.6669], ["Ti", 0.0338, 0.9118, 0.7293], ["O", 0.9088, 0.5831, 0.736], ["O", 0.683, 0.7174, 0.821], ["O", 0.0391, 0.466, 0.907], ["N", 0.9895, 0.2679, 0.9591], ["Ti", 0.1634, 0.5756, 0.6311], ["Ti", 0.2719, 0.9377, 0.7117], ["O", 0.6301, 0.053, 0.5023], ["Ti", 0.9399, 0.3722, 0.9249], ["N", 0.6104, 0.6473, 0.6071], ["N", 0.1298, 0.182, 0.7179], ["O", 0.816, 0.4359, 0.9387], ["O", 0.6058, 0.4225, 0.906], ["Hf", 0.8657, 0.8987, 0.5751], ["O", 0.4255, 0.1567, 0.7257], ["N", 0.5932, 0.8987, 0.7284], ["Ti", 0.8167, 0.3921, 0.5508], ["O", 0.402, 0.6309, 0.5989], ["Ti", 0.9148, 0.7256, 0.7518], ["O", 0.9781, 0.9429, 0.7814], ["N", 0.0829, 0.7552, 0.9419], ["N", 0.6132, 0.5642, 0.685], ["Ti", 0.374, 0.8828, 0.5602], ["N", 0.518, 0.1911, 0.6388], ["Ti", 0.6045, 0.4024, 0.7845], ["O", 0.8261, 0.4398, 0.6728], ["Hf", 0.6072, 0.823, 0.6227], ["Hf", 0.9359, 0.6444, 0.5871], ["Hf", 0.9613, 0.5267, 0.6766], ["O", 0.1163, 0.3231, 0.8496], ["O", 0.3513, 0.3396, 0.5803], ["O", 0.05, 0.1607, 0.6345], ["N", 0.4919, 0.7678, 0.6658], ["Hf", 0.4161, 0.9032, 0.9354], ["O", 0.1194, 0.1246, 0.9922], ["O", 0.8435, 0.5137, 0.8316], ["O", 0.7712, 0.9256, 0.7616], ["N", 0.5452, 0.7065, 0.7577], ["O", 0.145, 0.8649, 0.6844], ["O", 0.1401, 0.2762, 0.5688], ["O", 0.8843, 0.2085, 0.6934], ["O", 0.7185, 0.5128, 0.764], ["O", 0.9946, 0.0151, 0.6897], ["O", 0.4778, 0.3251, 0.7863], ["O", 0.4771, 0.7847, 0.9611], ["O", 0.907, 0.96, 0.869], ["Ti", 0.6266, 0.2624, 0.6093], ["Hf", 0.7239, 0.5395, 0.6347], ["Ti", 0.0687, 0.7741, 0.8153], ["O", 0.5006, 0.8017, 0.5715], ["Ti", 0.5258, 0.0418, 0.7418], ["N", 0.0724, 0.1035, 0.5238], ["O", 0.6844, 0.3556, 0.8246], ["Ti", 0.5984, 0.0137, 0.5603], ["O", 0.454, 0.5221, 0.9346], ["O", 0.6446, 0.1446, 0.5696], ["Ti", 0.8263, 0.6584, 0.8517], ["N", 0.2639, 0.2339, 0.6477], ["O", 0.6922, 0.0596, 0.9519], ["O", 0.7499, 0.737, 0.7408], ["O", 0.3366, 0.8251, 0.5146], ["O", 0.269, 0.9111, 0.9635], ["O", 0.3852, 0.6835, 0.8221], ["N", 0.6377, 0.6248, 0.9669], ["Ti", 0.0911, 0.1675, 0.9378], ["Ti", 0.48, 0.626, 0.6511], ["O", 0.1866, 0.6207, 0.4971], ["O", 0.2207, 0.7796, 0.8094], ["O", 0.2287, 0.498, 0.5777], ["O", 0.1296, 0.0112, 0.9165], ["O", 0.8601, 0.3519, 0.7524], ["Hf", 0.9796, 0.2248, 0.8388], ["Hf", 0.0085, 0.1746, 0.5747], ["Ti", 0.5824, 0.5776, 0.9175], ["Ti", 0.247, 0.633, 0.835], ["Ti", 0.3859, 0.4807, 0.5834], ["Hf", 0.8431, 0.9878, 0.8117], ["O", 0.9087, 0.0486, 0.5981], ["O", 0.6243, 0.1129, 0.7105], ["O", 0.5425, 0.5232, 0.8071], ["O", 0.7185, 0.5779, 0.8838], ["Ti", 0.5346, 0.4243, 0.6807], ["O", 0.9363, 0.6625, 0.8913], ["Ti", 0.1826, 0.7075, 0.712], ["N", 0.6491, 0.3874, 0.6439], ["Ti", 0.1848, 0.8671, 0.9175], ["Ti", 0.2293, 0.3369, 0.6082], ["O", 0.6868, 0.333, 0.5544]]}, "definitions": "The barrier for holes is the channel's valence edge less the insulator's, and that for electrons is the insulator's conduction edge less the channel's. By our own rule, the glass's valence edge passes over one filled level for every 20 anions, which in oxides usually puts it 0.2 to 0.7 eV under the highest, and with nitrogen can put it further. Its conduction edge passes over up to as many empty levels that are spread over fewer than ten atoms.", "notes_on_the_results": {"caveats": ["The channel has next to no gap in this calculation, and any that the real one has would lower the barrier for electrons."]}, "run_times": ["r²SCAN and HSE06 on the channel's crystal in our DFT code (8 atoms): 296 s on 16 vCPUs (Intel Xeon).", "melt, quench and vibrations of the glass with PET-MAD, 6 runs (104 atoms): 1,839 to 2,448 s each on 4 vCPUs (AMD EPYC).", "r²SCAN relaxation of the glass in our DFT code, 6 runs (104 atoms): 290 to 1,022 s each on 16 vCPUs (AMD EPYC, Intel Xeon).", "levels of the glass in our DFT code, once with HSE06 and twice with dielectric-dependent PBE0, 6 runs (104 atoms): 372 to 764 s each on 16 vCPUs (AMD EPYC, Intel Xeon).", "melt and quench of the insulator on the channel with PET-MAD, 10 runs (268 atoms): 1,171 to 1,939 s each on 16 vCPUs (AMD EPYC).", "r²SCAN relaxation of the stack in our DFT code, 10 runs (268 atoms): 574 to 1,452 s each on 16 vCPUs (AMD EPYC, Intel Xeon)."]}